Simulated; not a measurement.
{"formula": "NaH3", "space_group": "C2/m", "property": "band gap", "method": {"name": "HSE06, without phonons or spin–orbit coupling, but for the values that name the coupling", "program": "dft", "known_error": "In our tests on 150 semiconductors to which it gave 1 to 4 eV, HSE06 missed the measured gap by 0.3 eV on average, and was up to about 1 eV too narrow in ionic ones."}, "notes": ["Coordinates of k are in the reciprocal axes of the conventional cell."], "values": {"band_gap_eV": 3.94, "gap_type": "indirect", "valence_top_at": "zone-boundary point k = (0, 1, 0)", "conduction_bottom_at": "zone-boundary point k = (0.5, 0.5, −0.5)", "least_direct_gap_eV": 4.95, "least_direct_gap_at": "zone-boundary point k = (0.5, 0.5, −0.5)", "band_gap_with_spin_orbit_eV": 3.94}, "structure": {"cell": {"a": 4.526, "b": 4.547, "c": 5.31, "beta": 103.24}, "sites": [["Na", "2a", 0, 0, 0], ["H", "2b", 0, 0.5, 0], ["H", "4i", 0.0825, 0, 0.5335]], "relaxed_in": "r²SCAN+rVV10", "starting_structure": "a calculated one from the Alexandria database"}, "ground_state": {"method": "r²SCAN+rVV10", "program": "dft", "energy_above_hull_meV_per_atom": 68, "band_gap_eV": 3.29, "magnetic_order": "none"}, "notes_on_the_results": {"notes": ["Spin–orbit coupling doesn't change the gap in r²SCAN on this structure, and so is taken not to change HSE06's.", "The remaining notes are on the crystal's structure and ground state.", "The crystal's relaxation began in space group P2_1/m with 8 atoms in the primitive cell, and ended within 0.03 Å of the higher symmetry of space group C2/m."]}, "run_times": {"this_property": ["HSE06 single point with band energies (4 atoms, 96 k-points, bands at 3 k-points): 4 s on 16 vCPUs (Intel Xeon).", "r²SCAN single point, 2 runs (4 atoms): 3 s (192 k-points) and 8 s (720 k-points) on 4 vCPUs (Intel Xeon).", "r²SCAN single point with band energies, 3 runs (4 atoms, 192 k-points): from 6 s (bands at 28 k-points) to 10 s (bands at 268 k-points) on 4 vCPUs (Intel Xeon), summing to 22 s.", "r²SCAN+SOC single point with band energies (4 atoms, 192 k-points, with a search for the band edges over many further k-points): 9 s on 4 vCPUs (Intel Xeon).", "Together these used 3.9 vCPU-minutes.", "Of these, the runs added for a study of the band edges with spin–orbit coupling (methods run: r²SCAN, r²SCAN+SOC) used 2.8 vCPU-minutes.", "A calculation may also rest on runs that weren't added for it."]}}